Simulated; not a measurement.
{"formula": "TiVSi", "space_group": "Pnma", "property": "electric field gradients and quadrupole couplings", "method": {"name": "r²SCAN", "program": "dft", "known_error": "In our tests on 74 crystals, 83 quadrupole couplings of various elements lay typically 10% from the measured ones, and within 25% four times in five, though small ones can be far off."}, "notes": ["The gradients are for atoms at rest. Vzz is the tensor's principal value of largest size. A coupling is the size of eQVzz/h, for the isotope's tabulated quadrupole moment Q (Stone, IAEA, INDC(NDS)-0833, 2021)."], "caution": "Some of these results are doubtful; see the notes after them.", "structure": {"cell": {"a": 6.576, "b": 3.304, "c": 7.903}, "sites": [["Ti", "4c", 0.0521, 0.25, 0.167], ["V", "4c", 0.1242, 0.25, 0.5624], ["Si", "4c", 0.2484, 0.25, 0.8616]], "relaxed_in": "r²SCAN", "starting_structure": "a calculated one from the Open Quantum Materials Database"}, "values": {"sites": {"Ti": {"Vzz_1e21_V_per_m2": 1.5, "asymmetry": 0.04, "isotope": "49Ti", "quadrupole_coupling_size_MHz": 8.94, "highest_NQR_line_MHz": 1.91}, "V": {"Vzz_1e21_V_per_m2": -2.41, "asymmetry": 0.07, "Vzz_axis": "at 79° to its shortest bond (to Si)", "isotope": "51V", "quadrupole_coupling_size_MHz": 3.03, "highest_NQR_line_MHz": 0.648}, "Si": {"Vzz_1e21_V_per_m2": -2.26, "asymmetry": 0.79}}}, "ground_state": {"method": "r²SCAN", "program": "dft", "energy_above_hull_meV_per_atom": 0, "magnetic_order": "none"}, "notes_on_the_results": {"notes": ["Among the atoms of V, Vzz lies along 2 different directions.", "By Löwdin's projections, V's d orbitals hold 4.05 electrons, and dxy + dx²−y² − (dxz + dyz)/2 − dz² is −0.09, with z along the axis of Vzz. These counts move charge from anions to cations, so they compare only between sites with like neighbours, and to about 0.03 electron. A positive imbalance makes Vzz more positive, but uneven p orbitals, which aren't counted, often outweigh it.", "At Ti and Si, a coarser mesh of k-points may change the gradient by up to a quarter, or by 0.04 × 10²¹ V/m² where it is small."]}, "run_times": {"this_property": ["r²SCAN single point with electric field gradients, 2 runs (12 atoms): 7 s (540 k-points) and 9 s (1,092 k-points) on 16 vCPUs (AMD EPYC).", "r²SCAN single point (12 atoms, 540 k-points): 12 s on 16 vCPUs (AMD EPYC).", "Together these used 7.5 vCPU-minutes."]}}